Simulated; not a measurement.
{"step": "cyclo[CH(SiH3)CHCHCHCH]* → (Cp)* + SiH3*", "abbreviations": {"Cp": "cyclopentadienyl, C5H5"}, "face": "C54-TiSi₂(111)", "about": "Part of a network of reactions for the thermal atomic layer deposition of TiSi2 on itself. The slab was cut from the crystal at rev-vdW-DF2's lattice (a = 4.805, b = 8.267, c = 8.541 Å), and is 6.9 Å thick, with its lowest 42% of atoms held and Si outermost. In rev-vdW-DF2 it had the lowest surface energy of 26 endings of 9 low-index faces that aren't polar, each in its smallest cell, at chemical potentials midway between those of the film's equilibria with its two neighbouring solids. In rev-vdW-DF2's tests of this slab with Cl, CO and an adatom, a finer k-mesh than the energies' moved an energy of adsorption by up to 0.01 eV (1.1%), a wider cell (where the site was the same) by 0.006 eV (0.5%), and more held layers by 0.04 eV (3.5%), where the percentages are of those energies' mean size. The film is taken to be this form of the crystal, though it may grow in another, or be amorphous.", "method": "Plane-wave PAW DFT in our DFT code. rev-vdW-DF2 made the structures and vibrations, from starts that learned potentials proposed, and r²SCAN+rVV10, optB88-vdW and RPBE are single points on those structures. optB88-vdW is close kin to rev-vdW-DF2, so their agreement shows little, and RPBE has no dispersion, so it binds large fragments too weakly. A star marks what is adsorbed. Each fragment is alone in its cell on a clean face, where a film that grows is crowded and rough. Energies are electronic, with no zero-point energy unless they say so. The slab is Ti24Si48, with its lowest 30 atoms held, in a cell of 1.36 nm² by 25 Å, with a dipole correction. Its k-mesh is 2×2 shifted for structures and 3×3 for energies, which are extrapolated from a Gaussian smearing of 0.2 eV. Each energy had a search for lower electronic states. rev-vdW-DF2's also tested for a magnet, and the other methods have spin only where it found one. Wavenumbers are with the slab held still, so by the reduced mass the stretch of a bond to one of its atoms is too low, by up to about half where that atom is much the lighter. Reactants and products are each at their lowest found, and apart, from runs that aren't among those timed here. For a metal complex that any cycle doses, a whole silane, H2, O2, O3 and N2O, that is only among the forms in which it lands from the gas. Free molecules and solids were relaxed in rev-vdW-DF2 too, in cells and meshes of their own, and each method has one cutoff for them and the slab. Atoms count as bonded within 1.22 times the sum of their covalent radii plus 0.1 Å, and hollows of different stacking aren't told apart.", "search": "The learned potential PET-MAD began 18 scans and 40 guesses with the bonds half made, and refined the lowest, which it also tried at 24 other places. Another learned potential climbed from 32 copies of the lowest tops. DFT tried 2 of the lowest paths, and a lower one may exist. Moves between sites and conformers are taken to be faster than the step. One calculator jumped between all these structures, which is the likely cause of any warning on its trajectory's energy.", "known_errors": ["Against 15 barriers of small molecules on Ru, Rh, Ir and NiAl, derived from measurements (three are those of functionals that match molecular beams, one of them RPBE), the mean absolute error was 0.41 eV (46% of the mean size) in rev-vdW-DF2, 0.50 (55%) in r²SCAN+rVV10, 0.35 (39%) in optB88-vdW and 0.16 (18%) in RPBE. On average rev-vdW-DF2 put the 7 from the gas 0.56 eV (77%) too low, the 5 splittings on the surface 0.29 eV (31%) too low and the 3 recombinations 0.28 eV (22%) too high. In rev-vdW-DF2, 29 differences between them of over 0.2 eV (0.87 on average) were 58% off, and 86% had the right sign. So rev-vdW-DF2 missed our pass mark (0.2 eV and 25%, with differences under 50% off and 85% right in sign). RPBE met it. Trends between faces are barely tested. No measured case had a halogen, a precursor or a large ligand, or was on Mo or a silicide.", "A random 162 steps were searched again on PET-MAD alone, about three times as hard and from another seed. In rev-vdW-DF2 its top was over 0.1 eV lower (about 14% of a typical barrier) in 24, and that much higher in 11. Only 10 of the lower ones were converged saddles that lead to the products, and those were at most 0.5 eV lower.", "As a test of the program alone, VASP made r²SCAN+rVV10 single points on the same structures for 1099 steps of smaller fragments without spin. Its barriers differed from our DFT code's by a mean 0.004 eV (0.6% of their mean size), and by at most 0.03."], "outcome": "The top is a saddle that was converged on DFT's forces, with a negative curvature along its mode. DFT relaxations from its two sides gave the structures before and after it. Those could stop at 0.05 eV/Å, so either may be a shelf and no true minimum.", "top_above_the_reactants_eV": {"rev-vdW-DF2": 0.38, "r²SCAN+rVV10": 0.38, "optB88-vdW": 0.46, "RPBE": 0.5, "range": "0.12 eV, 28% of their mean size (0.08 eV without RPBE)"}, "top_above_the_free_molecule_eV": {"rev-vdW-DF2": -0.27, "r²SCAN+rVV10": -0.29, "optB88-vdW": -0.19, "RPBE": 0.85, "range": "1.14 eV, 285% of their mean size (0.10 eV without RPBE)", "signs": "differ, but only by RPBE's"}, "reaction_energy_eV": {"rev-vdW-DF2": -0.46, "r²SCAN+rVV10": -0.48, "optB88-vdW": -0.51, "RPBE": -0.37, "range": "0.14 eV, 31% of their mean size (0.05 eV without RPBE)", "signs": "agree"}, "rates": {"about": "By transition-state theory, at kT/h over the highest in free energy of the top and the two sides, with no tunnelling, diffusion or count of equivalent paths. Where two fragments meet, a constant is per site, and is to be multiplied by both coverages. The adsorbate's atoms vibrate harmonically on a rigid slab, with imaginary modes and those under 50 cm⁻¹ raised to that, which understates the entropy of what is loosely bound.", "°C": [200, 300, 400], "forward": {"rev-vdW-DF2_zero_point_change_to_the_top_eV": -0.01, "rev-vdW-DF2_prefactor_over_the_top_at_300_°C_per_s": "9.0e+11", "log10_rate_constant_per_s": {"rev-vdW-DF2": [8.0, 8.7, 9.2], "r²SCAN+rVV10": [7.9, 8.7, 9.2], "optB88-vdW": [7.1, 8.0, 8.6], "RPBE": [6.7, 7.6, 8.3], "range": [1.3, 1.1, 0.9], "range_without_RPBE": [0.9, 0.7, 0.6]}}, "backward": {"rev-vdW-DF2_zero_point_change_to_the_top_eV": -0.04, "rev-vdW-DF2_prefactor_over_the_top_at_300_°C_per_s": "6.2e+12", "log10_rate_constant_per_s": {"rev-vdW-DF2": [4.3, 5.8, 6.8], "r²SCAN+rVV10": [4.0, 5.6, 6.7], "optB88-vdW": [2.8, 4.6, 5.8], "RPBE": [3.9, 5.5, 6.6], "range": [1.5, 1.2, 1.0], "range_without_RPBE": [1.5, 1.2, 1.0]}}, "from_the_gas": {"about": "Of an ideal gas that is trapped at every collision, and then either leaves or takes this step, on 15 sites a nm².", "collisions_per_site_and_s_at_10_Pa": [8200.0, 7500.0, 6900.0], "log10_chance_per_collision": {"rev-vdW-DF2": [-2.6, -2.9, -3.2], "r²SCAN+rVV10": [-2.3, -2.7, -3.0], "optB88-vdW": [-3.4, -3.6, -3.7], "RPBE": [-14.4, -12.7, -11.5], "range": [12.1, 10.0, 8.5], "range_without_RPBE": [1.1, 0.9, 0.7]}}}, "in_rev-vdW-DF2": {"apart": {"cyclo[CH(SiH3)CHCHCHCH]*": "Si to 1 Si and 1 Ti; H to 1 Ti", "(Cp)*": "C to 1 Ti (×5)", "SiH3*": "Si to 1 Si and 1 Ti; H to 1 Ti"}, "along_the_path": {"before": {"eV_against_the_top_on_the_structures_mesh": -0.37, "parting_Si1–C5_Å": 1.94, "bonded": "Si to 1 Ti; H to 1 Ti"}, "top": {"eV_against_the_top_on_the_structures_mesh": 0.0, "parting_Si1–C5_Å": 2.44, "bonded": "Si to 1 Si and 1 Ti; H to 1 Ti; C to 1 Si"}, "after": {"eV_against_the_top_on_the_structures_mesh": -0.15, "parting_Si1–C5_Å": 3.22, "bonded": "Si to 1 Si and 1 Ti; H to 1 Ti; C to 1 Si"}}, "at_the_top": {"bonds_to_the_slab_Å": {"Si1–Si(s)": [2.48], "Si1–Ti(s)": [2.69], "H2–Ti(s)": [1.88], "C13–Si(s)": [2.19]}, "own_bonds_Å": {"Si1–H2": 1.6, "Si1–H3": 1.49, "Si1–H4": 1.5, "C5–C7": 1.41, "C7–C9": 1.42, "C9–C11": 1.39, "C5–C13": 1.46, "C11–C13": 1.45}, "bader_charge_e": -0.35, "bader_charges_e": {"Si1": 1.93, "C5": -0.18, "C7": -0.05, "C9": -0.04, "C11": -0.05, "C13": -0.34}, "work_function_eV": {"clean": 4.68, "with_it": 4.25}, "d_band_centre_of_the_bonded_atoms_when_clean_eV": 1.13, "largest_move_of_a_slab_atom_Å": 0.2, "wavenumbers_cm-1": "126i 61 66 72 124 150 194 218 243 398 461 553 577 674 741 744 792 804 818 827 858 875 901 975 993 1055 1064 1104 1236 1294 1304 1364 1399 1462 1465 2070 2130 3060 3110 3118 3130 3139", "structure_Å": "Si1 0.00 0.00 1.43; H2 -1.09 1.09 0.99; H3 0.99 0.75 2.27; H4 0.08 -1.47 1.72; C5 -1.74 -0.31 3.11; H6 -1.23 -1.15 3.57; C7 -1.59 1.04 3.48; H8 -0.77 1.45 4.07; C9 -2.67 1.79 2.94; H10 -2.78 2.87 3.00; C11 -3.54 0.91 2.31; H12 -4.47 1.18 1.81; C13 -2.98 -0.43 2.34; H14 -3.61 -1.31 2.46; Ti(s) -0.97 0.97 -0.88; Si(s) 1.03 -0.54 -0.77; Si(s) -2.72 -0.66 0.18"}}, "notes": ["cyclo[CH(SiH3)CHCHCHCH]* is taken as it lands from the gas, with no full bond from its Si to the slab. A form with one may be much lower, and may be the one in which it lands on another face.", "In RPBE the reactant lies above the free molecule at this structure, so that method's rates here mean little."], "notes_on_the_results": {"doubts": ["(Cp)* moves an atom of the slab by 1.39 Å, so it doesn't simply lie on the face as that was cut."]}, "run_times": ["a search for a fragment's poses with the learned potential PET-MAD (86 atoms): 867 s on 16 vCPUs (AMD EPYC).", "a search for a step's saddles with the learned potential PET-MAD (86 atoms): 1,030 s on 16 vCPUs (AMD EPYC).", "rev-vdW-DF2 search for a saddle and its ends in our DFT code, with the learned potential PET-MAD choosing the steps (86 atoms): 2,183 s on 16 vCPUs (AMD EPYC).", "rev-vdW-DF2 relaxation of a slab in our DFT code (72 atoms): 25 s on 16 vCPUs (AMD EPYC).", "rev-vdW-DF2 single point on a slab in our DFT code, with a search for lower electronic states, 3 runs (72 to 86 atoms): 14 to 272 s each on 16 vCPUs (AMD EPYC).", "r²SCAN+rVV10 single point on a slab in our DFT code, with a search for lower electronic states, 2 runs (72 to 86 atoms): 85 to 171 s each on 16 vCPUs (AMD EPYC).", "optB88-vdW single point on a slab in our DFT code, with a search for lower electronic states, 2 runs (72 to 86 atoms): 27 to 45 s each on 16 vCPUs (AMD EPYC).", "RPBE single point on a slab in our DFT code, with a search for lower electronic states, 2 runs (72 to 86 atoms): 19 to 28 s each on 16 vCPUs (AMD EPYC).", "searches for saddles and their ends with a learned potential, and not DFT (86 atoms): 37 s on one shared H100.", "rev-vdW-DF2 force constants of an adsorbate by finite differences in our DFT code, 3 runs (86 atoms): 266 to 394 s each on 16 vCPUs (AMD EPYC)."]}